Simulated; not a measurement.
{"formula": "AgZn6Ga12", "space_group": "R-3", "property": "plasma frequency and Fermi velocity", "method": {"name": "r²SCAN", "program": "The DFT code and BoltzTraP2 26.3.1", "known_error": "In our tests on 28 metals, its plasma frequencies missed the measured ones by 13% in the median and were mostly too high, most of all in the magnets Fe and FeSn, at 1.7 and 2.6 times the measured."}, "notes": ["BoltzTraP2 interpolated the bands from 2446 irreducible k-points. The sums over the Fermi surface are at 300 K, without spin–orbit coupling. The plasma frequency is Drude's, unscreened. All electrons are taken to have one mean free path λ, which isn't calculated. Correlations that make electrons heavier are left out."], "structure": {"cell": {"a": 10.783, "c": 9.988}, "sites": [["Ag", "3a", 0, 0, 0], ["Zn", "18f", 0.0317, 0.1553, 0.6916], ["Ga", "18f", 0.0578, 0.2663, 0.4341], ["Ga", "18f", 0.071, 0.4684, 0.5986]], "relaxed_in": "r²SCAN", "starting_structure": "a calculated one from the Alexandria database"}, "values": {"plasma_frequency_eV": 5.39, "rms_fermi_velocity_1e5_m_per_s": 8.3, "resistivity_times_mean_free_path_1e-16_ohm_m2": 15.0, "lowest_plasma_frequency_eV": 5.26, "highest_plasma_frequency_eV": 5.63, "resistivity_times_mean_free_path_along_best_axis_1e-16_ohm_m2": 14.0, "resistivity_times_mean_free_path_along_worst_axis_1e-16_ohm_m2": 15.6}, "ground_state": {"method": "r²SCAN", "program": "dft", "energy_above_hull_meV_per_atom": 76, "magnetic_order": "none"}, "notes_on_the_results": {"notes": ["The plasma frequency is 5.26 eV in the ab plane and 5.63 along c, with a root mean square of 5.39. On their own k-mesh, these sums have 0.28 states per eV and atom at the Fermi level.", "The resistivity times λ is 15.6 × 10⁻¹⁶ Ω m² in the ab plane and 14.0 along c, with a harmonic mean of 15.0."]}, "run_times": {"this_property": ["r²SCAN single point with band energies, 10 runs (19 atoms, 162 k-points): from 23 s (bands at 46 k-points) to 6.2 min (bands at 804 k-points) on 16 vCPUs, summing to 22 min.", "BoltzTraP2, band interpolation and Boltzmann transport, 5 runs (19 atoms): from 4 s (6 bands, 46 irreducible k-points) to 35 s (7 bands, 2,446 irreducible k-points) on 4 vCPUs (AMD EPYC), summing to 65 s.", "Together these used 5.9 vCPU-hours."]}}